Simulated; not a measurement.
{"series": "Aluminides of one structure (Heusler) with 25% Al", "what_changes": "the other elements", "about": "These values are gathered from the members' own records, and the series may have further members that aren't given here. A pair of members is compared in the methods that have both. The methods disagree on it if two put it in opposite orders, each by more than any stated margin, and it's otherwise too close to tell if one is within that margin. Signs are counted likewise. A percentage is null where the mean size is within the margin. Agreement between methods doesn't show that they're right.", "quantities": [{"quantity": "the mean ρλ at 295 K, in 1e-16 Ω m²", "methods_and_checks": ["Plane-wave PAW DFT in our DFT code, on perfect crystals, each at its functional's own 0 K lattice."], "members": [{"member": "Cu (fcc), as the reference", "r²SCAN": 6.57, "PBEsol": 6.52, "RPBE": 6.92, "r²SCAN with spin–orbit coupling": 6.58, "LAK": 6.59, "TASK": 6.57, "HSE06": 6.58, "r²SCAN in VASP": 6.57}, {"member": "Ag2ScAl (Heusler)", "r²SCAN": 14.1, "PBEsol": 13.6, "RPBE": 14.3, "r²SCAN with spin–orbit coupling": 14.2, "LAK": 15.2, "TASK": 14.0, "HSE06": 14.8}, {"member": "Au2ScAl (Heusler)", "note": "In r²SCAN, PBEsol, RPBE and r²SCAN with spin–orbit coupling the program warned that its phonons hadn't converged with their meshes. Its lattice has imaginary harmonic phonons at 295 K in r²SCAN with spin–orbit coupling, of up to 1.2i meV. Whether the real crystal keeps this structure wasn't calculated.", "r²SCAN": 10.4, "PBEsol": 10.2, "RPBE": 10.6, "r²SCAN with spin–orbit coupling": 10.8, "LAK": 10.6, "TASK": 10.1, "HSE06": 10.7}, {"member": "Au2TiAl (Heusler)", "note": "Its lattice has imaginary harmonic phonons at 295 K in r²SCAN, PBEsol and r²SCAN with spin–orbit coupling, of up to 3.5i meV. Whether the real crystal keeps this structure wasn't calculated. In HSE06 the program warned of a possible lower state, with a gap or unpaired spins, though true metals can get that warning too. A search of the primitive cell found one 0.13 meV an atom lower, with moments of up to 0.14 µB. All other HSE06 values here are of the higher state. In HSE06 the lower one's mean ρλ is 13.8e-16 Ω m², or 1.03 times the higher one's. Hybrids tend to overstate metals' magnetism, and no finer mesh was tried, so the real crystal may have no such state.", "r²SCAN": 13.4, "PBEsol": 12.1, "RPBE": 13.2, "r²SCAN with spin–orbit coupling": 13.6, "LAK": 13.4, "TASK": 13.5, "HSE06": 13.4}, {"member": "Cu2HfAl (Heusler)", "r²SCAN": 11.8, "PBEsol": 11.6, "RPBE": 12.1, "r²SCAN with spin–orbit coupling": 11.8, "LAK": 11.9, "TASK": 11.9, "HSE06": 11.9}, {"member": "Cu2ScAl (Heusler)", "r²SCAN": 12.4, "PBEsol": 12.1, "RPBE": 12.5, "r²SCAN with spin–orbit coupling": 12.4, "LAK": 12.9, "TASK": 12.4, "HSE06": 13.4}, {"member": "Cu2TiAl (Heusler)", "r²SCAN": 11.5, "PBEsol": 11.4, "RPBE": 11.8, "r²SCAN with spin–orbit coupling": 11.5, "LAK": 11.5, "TASK": 11.5, "HSE06": 11.5}, {"member": "Cu2ZrAl (Heusler)", "r²SCAN": 12.3, "PBEsol": 12.1, "RPBE": 12.6, "r²SCAN with spin–orbit coupling": 12.3, "LAK": 12.4, "TASK": 12.3, "HSE06": 12.5}, {"member": "Ni2HfAl (Heusler)", "note": "In HSE06 the program warned of a possible lower state, with a gap or unpaired spins, though true metals can get that warning too. A search of the primitive cell found one 31 meV an atom lower, with moments of up to 0.68 µB and a lower symmetry than the crystal's. All other HSE06 values here are of the higher state. In HSE06 the lower one's mean ρλ is 17.5e-16 Ω m², or 1.74 times the higher one's. Hybrids tend to overstate metals' magnetism, and no finer mesh was tried, so the real crystal may have no such state.", "r²SCAN": 9.46, "PBEsol": 9.29, "RPBE": 9.67, "r²SCAN with spin–orbit coupling": 9.86, "LAK": 9.76, "TASK": 9.42, "HSE06": 10.0}, {"member": "Ni2NbAl (Heusler)", "note": "In PBEsol the program warned that its phonons hadn't converged with their meshes. Its lattice has imaginary harmonic phonons at 295 K in r²SCAN, PBEsol, RPBE and r²SCAN with spin–orbit coupling, of up to 6.6i meV. Whether the real crystal keeps this structure wasn't calculated. In HSE06 the program warned of a possible lower state, with a gap or unpaired spins, though true metals can get that warning too. A search of the primitive cell found none.", "r²SCAN": 12.6, "PBEsol": 12.6, "RPBE": 13.0, "r²SCAN with spin–orbit coupling": 12.6, "LAK": 12.6, "TASK": 12.6, "HSE06": 13.7}, {"member": "Ni2ScAl (Heusler)", "note": "In HSE06 the program warned of a possible lower state, with a gap or unpaired spins, though true metals can get that warning too. A search of the primitive cell found one 39 meV an atom lower, with moments of up to 0.67 µB and a lower symmetry than the crystal's. All other HSE06 values here are of the higher state. In HSE06 the lower one's mean ρλ is 13.1e-16 Ω m², or 1.49 times the higher one's. Hybrids tend to overstate metals' magnetism, and no finer mesh was tried, so the real crystal may have no such state.", "r²SCAN": 8.97, "PBEsol": 8.87, "RPBE": 9.13, "r²SCAN with spin–orbit coupling": 9.04, "LAK": 9.06, "TASK": 9.0, "HSE06": 8.78}, {"member": "Ni2TaAl (Heusler)", "note": "Its lattice has imaginary harmonic phonons at 295 K in r²SCAN, PBEsol and r²SCAN with spin–orbit coupling, of up to 3.6i meV. Whether the real crystal keeps this structure wasn't calculated. In HSE06 the program warned of a possible lower state, with a gap or unpaired spins, though true metals can get that warning too. A search of the primitive cell found none.", "r²SCAN": 12.0, "PBEsol": 12.0, "RPBE": 12.3, "r²SCAN with spin–orbit coupling": 12.0, "LAK": 12.1, "TASK": 11.9, "HSE06": 13.2}, {"member": "Ni2VAl (Heusler)", "note": "In PBEsol the program warned that its phonons hadn't converged with their meshes. Its lattice has imaginary harmonic phonons at 295 K in r²SCAN, PBEsol and RPBE, of up to 7.2i meV. Whether the real crystal keeps this structure wasn't calculated. In HSE06 the program warned of a possible lower state, with a gap or unpaired spins, though true metals can get that warning too. A search of the primitive cell found one 110 meV an atom lower, with moments of up to 1.59 µB and a lower symmetry than the crystal's. All other HSE06 values here are of the higher state. In HSE06 the lower one's mean ρλ is 13.1e-16 Ω m², or 1.13 times the higher one's. Hybrids tend to overstate metals' magnetism, and no finer mesh was tried, so the real crystal may have no such state.", "r²SCAN": 11.1, "PBEsol": 10.2, "RPBE": 11.0, "r²SCAN with spin–orbit coupling": 11.1, "LAK": 11.1, "TASK": 11.2, "HSE06": 11.6}, {"member": "Ni2ZrAl (Heusler)", "note": "Its lattice has imaginary harmonic phonons at 295 K in r²SCAN, PBEsol and r²SCAN with spin–orbit coupling, of up to 1.8i meV. Whether the real crystal keeps this structure wasn't calculated. In HSE06 the program warned of a possible lower state, with a gap or unpaired spins, though true metals can get that warning too. A search of the primitive cell found one 57 meV an atom lower, with moments of up to 0.71 µB and a lower symmetry than the crystal's. All other HSE06 values here are of the higher state. In HSE06 the lower one's mean ρλ is 18.3e-16 Ω m², or 1.84 times the higher one's. Hybrids tend to overstate metals' magnetism, and no finer mesh was tried, so the real crystal may have no such state.", "r²SCAN": 9.51, "PBEsol": 9.36, "RPBE": 9.73, "r²SCAN with spin–orbit coupling": 9.66, "LAK": 9.73, "TASK": 9.47, "HSE06": 9.97}, {"member": "Pd2HfAl (Heusler)", "note": "Its lattice has imaginary harmonic phonons at 295 K in r²SCAN, PBEsol, RPBE and r²SCAN with spin–orbit coupling, of up to 4.5i meV. Whether the real crystal keeps this structure wasn't calculated.", "r²SCAN": 11.1, "PBEsol": 10.9, "RPBE": 11.3, "r²SCAN with spin–orbit coupling": 11.6, "LAK": 11.9, "TASK": 10.9, "HSE06": 11.7}, {"member": "Pd2ScAl (Heusler)", "note": "In PBEsol the program warned that its phonons hadn't converged with their meshes. Its lattice has imaginary harmonic phonons at 295 K in PBEsol, of up to 1.9i meV. Whether the real crystal keeps this structure wasn't calculated. In HSE06 the program warned of a possible lower state, with a gap or unpaired spins, though true metals can get that warning too. A search of the primitive cell found none.", "r²SCAN": 9.62, "PBEsol": 9.61, "RPBE": 9.83, "r²SCAN with spin–orbit coupling": 9.78, "LAK": 9.59, "TASK": 9.61, "HSE06": 9.51}, {"member": "Pd2ZrAl (Heusler)", "note": "In r²SCAN, PBEsol, RPBE and r²SCAN with spin–orbit coupling the program warned that its phonons hadn't converged with their meshes. Its lattice has imaginary harmonic phonons at 295 K in r²SCAN, PBEsol, RPBE and r²SCAN with spin–orbit coupling, of up to 6.4i meV. Whether the real crystal keeps this structure wasn't calculated.", "r²SCAN": 11.1, "PBEsol": 10.9, "RPBE": 11.3, "r²SCAN with spin–orbit coupling": 11.3, "LAK": 11.7, "TASK": 10.9, "HSE06": 11.5, "r²SCAN in VASP": 11.2}, {"member": "Ru2NbAl (Heusler)", "note": "It has a gap in HSE06, so it may be no metal. A hybrid's coarse mesh can open a false gap.", "r²SCAN": 223.0, "PBEsol": 86.7, "RPBE": 122.0, "r²SCAN with spin–orbit coupling": 224.0, "LAK": 456.0, "TASK": 398.0}], "agreement": {"margin": 0.05, "PBEsol against r²SCAN": {"on_each_member's_sign": {"agree": 18, "disagree": 0}, "on_each_pair's_order": {"agree": 144, "disagree": 1, "too_close_to_tell": 8}, "mean_difference": -7.83, "mean_absolute_difference_as_percent_of_the_mean_size": 34.3, "mean_absolute_difference_in_changes_between_members_as_percent_of_their_mean_size": 60.6}, "RPBE against r²SCAN": {"on_each_member's_sign": {"agree": 18, "disagree": 0}, "on_each_pair's_order": {"agree": 148, "disagree": 1, "too_close_to_tell": 4}, "mean_difference": -5.43, "mean_absolute_difference_as_percent_of_the_mean_size": 25.5, "mean_absolute_difference_in_changes_between_members_as_percent_of_their_mean_size": 44.8}, "r²SCAN with spin–orbit coupling against r²SCAN": {"on_each_member's_sign": {"agree": 18, "disagree": 0}, "on_each_pair's_order": {"agree": 147, "disagree": 2, "too_close_to_tell": 4}, "mean_difference": 0.177, "mean_absolute_difference_as_percent_of_the_mean_size": 0.8, "mean_absolute_difference_in_changes_between_members_as_percent_of_their_mean_size": 1.0}, "LAK against r²SCAN": {"on_each_member's_sign": {"agree": 18, "disagree": 0}, "on_each_pair's_order": {"agree": 143, "disagree": 5, "too_close_to_tell": 5}, "mean_difference": 13.2, "mean_absolute_difference_as_percent_of_the_mean_size": 57.7, "mean_absolute_difference_in_changes_between_members_as_percent_of_their_mean_size": 103.0}, "TASK against r²SCAN": {"on_each_member's_sign": {"agree": 18, "disagree": 0}, "on_each_pair's_order": {"agree": 148, "disagree": 0, "too_close_to_tell": 5}, "mean_difference": 9.69, "mean_absolute_difference_as_percent_of_the_mean_size": 42.9, "mean_absolute_difference_in_changes_between_members_as_percent_of_their_mean_size": 77.0}, "HSE06 against r²SCAN": {"on_each_member's_sign": {"agree": 17, "disagree": 0}, "on_each_pair's_order": {"agree": 124, "disagree": 6, "too_close_to_tell": 6}, "mean_difference": 0.401, "mean_absolute_difference_as_percent_of_the_mean_size": 3.9, "mean_absolute_difference_in_changes_between_members_as_percent_of_their_mean_size": 23.6}, "r²SCAN in VASP against r²SCAN": {"on_each_member's_sign": {"agree": 2, "disagree": 0}, "on_each_pair's_order": {"agree": 1, "disagree": 0}, "mean_difference": 0.05, "mean_absolute_difference_as_percent_of_the_mean_size": 0.6, "mean_absolute_difference_in_changes_between_members_as_percent_of_their_mean_size": 2.2}}}, {"quantity": "the bulk's mean phonon-limited resistivity at 295 K, in µΩ cm", "methods_and_checks": [{"for": ["Cu (fcc), as the reference"], "about": "Plane-wave PAW DFT in our DFT code, on perfect crystals, each at its functional's own 0 K lattice. The linearised Boltzmann equation was solved with harmonic phonons and their couplings from density-functional perturbation theory. It leaves out thermal expansion, anharmonicity, defects, and scattering by other electrons or by spins. A mean resistivity is that of the mean conductivity. A mean free path is the Fermi surface's ρλ over the resistivity, unless it's weighted by the current. This method passed its lab check on elemental metals. At room temperature the main method differed from the measured phonon-limited resistivities of 7 nonmagnetic cubic metals by 8% on average (6 too low), and gave no value for one hexagonal one. In the one magnet, whose scattering by spins it leaves out, it was 55% too low. It differed from less certain values for Ru by 13% on average (all too low)."}, {"for": ["Ag2ScAl (Heusler)", "Au2ScAl (Heusler)", "Au2TiAl (Heusler)", "Cu2HfAl (Heusler)", "Cu2ScAl (Heusler)", "Cu2TiAl (Heusler)", "Cu2ZrAl (Heusler)", "Ni2HfAl (Heusler)", "Ni2NbAl (Heusler)", "Ni2ScAl (Heusler)", "Ni2TaAl (Heusler)", "Ni2VAl (Heusler)", "Ni2ZrAl (Heusler)", "Pd2HfAl (Heusler)", "Pd2ScAl (Heusler)", "Pd2ZrAl (Heusler)", "Ru2NbAl (Heusler)"], "about": "Plane-wave PAW DFT in our DFT code, on perfect crystals, each at its functional's own 0 K lattice. The linearised Boltzmann equation was solved with harmonic phonons and their couplings from density-functional perturbation theory. It leaves out thermal expansion, anharmonicity, defects, and scattering by other electrons or by spins. A mean resistivity is that of the mean conductivity. A mean free path is the Fermi surface's ρλ over the resistivity, unless it's weighted by the current. This method missed its lab check. At room temperature the main method differed from the measured phonon-limited resistivities of 10 compounds by a factor of 1.6 on average (7 too low). Studies of one compound can differ by 70%. It differed from 16 less certain values, most of which include defects' resistance, by a factor of 1.9 on average (15 too low)."}], "members": [{"member": "Cu (fcc), as the reference", "r²SCAN": 1.66, "PBEsol": 1.62, "RPBE": 1.87}, {"member": "Ag2ScAl (Heusler)", "r²SCAN": 17.3, "PBEsol": 17.8, "RPBE": 19.6, "r²SCAN with spin–orbit coupling": 17.7}, {"member": "Au2ScAl (Heusler)", "note": "In r²SCAN, PBEsol, RPBE and r²SCAN with spin–orbit coupling the program warned that its phonons hadn't converged with their meshes. Its lattice has imaginary harmonic phonons at 295 K in r²SCAN with spin–orbit coupling, of up to 1.2i meV. Whether the real crystal keeps this structure wasn't calculated.", "r²SCAN": 42.4, "PBEsol": 39.1, "RPBE": 33.4}, {"member": "Au2TiAl (Heusler)", "note": "Its lattice has imaginary harmonic phonons at 295 K in r²SCAN, PBEsol and r²SCAN with spin–orbit coupling, of up to 3.5i meV. Whether the real crystal keeps this structure wasn't calculated.", "RPBE": 51.5}, {"member": "Cu2HfAl (Heusler)", "r²SCAN": 12.9, "PBEsol": 13.3, "RPBE": 13.5, "r²SCAN with spin–orbit coupling": 13.1}, {"member": "Cu2ScAl (Heusler)", "r²SCAN": 13.3, "PBEsol": 13.7, "RPBE": 14.9}, {"member": "Cu2TiAl (Heusler)", "r²SCAN": 15.5, "PBEsol": 16.3, "RPBE": 16.9}, {"member": "Cu2ZrAl (Heusler)", "r²SCAN": 16.9, "PBEsol": 17.4, "RPBE": 17.7, "r²SCAN with spin–orbit coupling": 17.0}, {"member": "Ni2HfAl (Heusler)", "r²SCAN": 38.5, "PBEsol": 35.7, "RPBE": 36.2, "r²SCAN with spin–orbit coupling": 39.1}, {"member": "Ni2NbAl (Heusler)", "note": "In PBEsol the program warned that its phonons hadn't converged with their meshes. Its lattice has imaginary harmonic phonons at 295 K in r²SCAN, PBEsol, RPBE and r²SCAN with spin–orbit coupling, of up to 6.6i meV. Whether the real crystal keeps this structure wasn't calculated."}, {"member": "Ni2ScAl (Heusler)", "r²SCAN": 13.6, "PBEsol": 12.9, "RPBE": 14.1}, {"member": "Ni2TaAl (Heusler)", "note": "Its lattice has imaginary harmonic phonons at 295 K in r²SCAN, PBEsol and r²SCAN with spin–orbit coupling, of up to 3.6i meV. Whether the real crystal keeps this structure wasn't calculated.", "RPBE": 62.0}, {"member": "Ni2VAl (Heusler)", "note": "In PBEsol the program warned that its phonons hadn't converged with their meshes. Its lattice has imaginary harmonic phonons at 295 K in r²SCAN, PBEsol and RPBE, of up to 7.2i meV. Whether the real crystal keeps this structure wasn't calculated."}, {"member": "Ni2ZrAl (Heusler)", "note": "Its lattice has imaginary harmonic phonons at 295 K in r²SCAN, PBEsol and r²SCAN with spin–orbit coupling, of up to 1.8i meV. Whether the real crystal keeps this structure wasn't calculated.", "RPBE": 59.3}, {"member": "Pd2HfAl (Heusler)", "note": "Its lattice has imaginary harmonic phonons at 295 K in r²SCAN, PBEsol, RPBE and r²SCAN with spin–orbit coupling, of up to 4.5i meV. Whether the real crystal keeps this structure wasn't calculated."}, {"member": "Pd2ScAl (Heusler)", "note": "In PBEsol the program warned that its phonons hadn't converged with their meshes. Its lattice has imaginary harmonic phonons at 295 K in PBEsol, of up to 1.9i meV. Whether the real crystal keeps this structure wasn't calculated.", "r²SCAN": 21.0, "RPBE": 21.5, "r²SCAN with spin–orbit coupling": 21.6}, {"member": "Pd2ZrAl (Heusler)", "note": "In r²SCAN, PBEsol, RPBE and r²SCAN with spin–orbit coupling the program warned that its phonons hadn't converged with their meshes. Its lattice has imaginary harmonic phonons at 295 K in r²SCAN, PBEsol, RPBE and r²SCAN with spin–orbit coupling, of up to 6.4i meV. Whether the real crystal keeps this structure wasn't calculated."}, {"member": "Ru2NbAl (Heusler)", "note": "It has a gap in HSE06, so it may be no metal. A hybrid's coarse mesh can open a false gap.", "r²SCAN": 48.8, "PBEsol": 27.3, "RPBE": 37.0, "r²SCAN with spin–orbit coupling": 49.3}], "agreement": {"margin": 0.05, "r²SCAN against RPBE": {"on_each_member's_sign": {"agree": 11, "disagree": 0}, "on_each_pair's_order": {"agree": 53, "disagree": 2}, "mean_difference": 1.38, "mean_absolute_difference_as_percent_of_the_mean_size": 13.7, "mean_absolute_difference_in_changes_between_members_as_percent_of_their_mean_size": 36.8}, "PBEsol against RPBE": {"on_each_member's_sign": {"agree": 10, "disagree": 0}, "on_each_pair's_order": {"agree": 41, "disagree": 4}, "mean_difference": -1.0, "mean_absolute_difference_as_percent_of_the_mean_size": 10.5, "mean_absolute_difference_in_changes_between_members_as_percent_of_their_mean_size": 26.8}, "r²SCAN with spin–orbit coupling against RPBE": {"on_each_member's_sign": {"agree": 6, "disagree": 0}, "on_each_pair's_order": {"agree": 15, "disagree": 0}, "mean_difference": 2.05, "mean_absolute_difference_as_percent_of_the_mean_size": 12.6, "mean_absolute_difference_in_changes_between_members_as_percent_of_their_mean_size": 47.1}}}, {"quantity": "the mean resistivity of a 10 nm square line with diffuse walls at 295 K, in µΩ cm", "methods_and_checks": ["Plane-wave PAW DFT in our DFT code, on perfect crystals, each at its functional's own 0 K lattice. Each film or square line is a flawless single crystal at 295 K, with the bulk's bands, and with walls that are assumed to scatter every electron diffusely. Grain boundaries, liners, surface states and confinement are left out, so the narrowest widths only show that model's limit. It's solved in the relaxation-time approximation, in which each state takes the transport time of the nearest patch of the Fermi surface in the bulk's full Boltzmann solution for scattering by phonons. A mean is over 192 evenly spread orientations, as for long grains in series. This model passed its lab check on elemental metals' films. With diffuse faces the main method differed from 16 measured rises in resistivity of thin single-crystal films, of 6 elemental metals and nearly all from one laboratory, by 39% on average (12 too low), where our limit for passing is 50%, and gave about half of the one magnet's. It differed from 12 less certain values by a factor of 1.5 on average. An earlier study of this model missed a stricter limit on more films. Lines are unchecked. No compound has a firm check."], "members": [{"member": "Cu (fcc), as the reference", "r²SCAN": 8.12, "PBEsol": 8.03, "RPBE": 8.68}, {"member": "Ag2ScAl (Heusler)", "r²SCAN": 31.5, "PBEsol": 31.3, "RPBE": 33.7, "r²SCAN with spin–orbit coupling": 31.9}, {"member": "Au2ScAl (Heusler)", "note": "In r²SCAN, PBEsol, RPBE and r²SCAN with spin–orbit coupling the program warned that its phonons hadn't converged with their meshes. Its lattice has imaginary harmonic phonons at 295 K in r²SCAN with spin–orbit coupling, of up to 1.2i meV. Whether the real crystal keeps this structure wasn't calculated.", "r²SCAN": 52.5, "PBEsol": 49.1, "RPBE": 43.6}, {"member": "Au2TiAl (Heusler)", "note": "Its lattice has imaginary harmonic phonons at 295 K in r²SCAN, PBEsol and r²SCAN with spin–orbit coupling, of up to 3.5i meV. Whether the real crystal keeps this structure wasn't calculated.", "RPBE": 63.2}, {"member": "Cu2HfAl (Heusler)", "r²SCAN": 24.3, "PBEsol": 24.5, "RPBE": 25.1, "r²SCAN with spin–orbit coupling": 24.5}, {"member": "Cu2ScAl (Heusler)", "r²SCAN": 26.1, "PBEsol": 26.1, "RPBE": 27.6}, {"member": "Cu2TiAl (Heusler)", "r²SCAN": 26.4, "PBEsol": 27.0, "RPBE": 28.1}, {"member": "Cu2ZrAl (Heusler)", "r²SCAN": 28.6, "PBEsol": 28.8, "RPBE": 29.6, "r²SCAN with spin–orbit coupling": 28.6}, {"member": "Ni2HfAl (Heusler)", "r²SCAN": 48.2, "PBEsol": 45.2, "RPBE": 46.0, "r²SCAN with spin–orbit coupling": 49.4}, {"member": "Ni2ScAl (Heusler)", "r²SCAN": 23.1, "PBEsol": 22.3, "RPBE": 23.6}, {"member": "Ni2TaAl (Heusler)", "note": "Its lattice has imaginary harmonic phonons at 295 K in r²SCAN, PBEsol and r²SCAN with spin–orbit coupling, of up to 3.6i meV. Whether the real crystal keeps this structure wasn't calculated.", "RPBE": 73.8}, {"member": "Ni2ZrAl (Heusler)", "note": "Its lattice has imaginary harmonic phonons at 295 K in r²SCAN, PBEsol and r²SCAN with spin–orbit coupling, of up to 1.8i meV. Whether the real crystal keeps this structure wasn't calculated.", "RPBE": 69.3}, {"member": "Pd2ScAl (Heusler)", "note": "In PBEsol the program warned that its phonons hadn't converged with their meshes. Its lattice has imaginary harmonic phonons at 295 K in PBEsol, of up to 1.9i meV. Whether the real crystal keeps this structure wasn't calculated.", "r²SCAN": 31.3, "RPBE": 31.6, "r²SCAN with spin–orbit coupling": 32.1}, {"member": "Ru2NbAl (Heusler)", "note": "It has a gap in HSE06, so it may be no metal. A hybrid's coarse mesh can open a false gap.", "r²SCAN": 275.0, "PBEsol": 114.0, "RPBE": 158.0, "r²SCAN with spin–orbit coupling": 277.0}], "agreement": {"margin": 0.2, "r²SCAN against RPBE": {"on_each_member's_sign": {"agree": 11, "disagree": 0}, "on_each_pair's_order": {"agree": 53, "disagree": 1, "too_close_to_tell": 1}, "mean_difference": 10.9, "mean_absolute_difference_as_percent_of_the_mean_size": 30.0, "mean_absolute_difference_in_changes_between_members_as_percent_of_their_mean_size": 71.8}, "PBEsol against RPBE": {"on_each_member's_sign": {"agree": 10, "disagree": 0}, "on_each_pair's_order": {"agree": 44, "disagree": 1}, "mean_difference": -4.77, "mean_absolute_difference_as_percent_of_the_mean_size": 13.8, "mean_absolute_difference_in_changes_between_members_as_percent_of_their_mean_size": 28.8}, "r²SCAN with spin–orbit coupling against RPBE": {"on_each_member's_sign": {"agree": 6, "disagree": 0}, "on_each_pair's_order": {"agree": 14, "disagree": 0, "too_close_to_tell": 1}, "mean_difference": 19.9, "mean_absolute_difference_as_percent_of_the_mean_size": 39.0, "mean_absolute_difference_in_changes_between_members_as_percent_of_their_mean_size": 86.4}}}]}